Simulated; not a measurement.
{"formula": "MgFe2O4", "space_group": "Imma", "property": "relaxed structure and ground state", "method": {"name": "r²SCAN0", "program": "dft", "in_general": "The crystal is relaxed with density functional theory in a plane-wave PAW code, using r²SCAN0, a hybrid of r²SCAN with a quarter of exact exchange, with spin. DFT starts from a learned potential's guess (PET-MAD or PET-OMat) where that lies near the starting structure, and from the starting structure too where the guess goes far. A few collinear magnetic orders are tried wherever a moment survives, and the relaxation keeps the starting symmetry unless such an order lowers it. All this is at 0 K, for perfectly ordered crystals, without zero-point energy, spin–orbit coupling, a Hubbard U or long-range dispersion forces. Here r²SCAN relaxes each crystal first and searches its magnetic orders. r²SCAN0 then relaxes it again on a coarser k-mesh, and its energy is corrected to the usual mesh by the change that r²SCAN shows between the two. In HSE06, where we tested it, that leaves an error of about 2 meV per atom in an insulator, and up to 20 in a metal. Where both functionals give a crystal no moments and a gap of over 0.15 eV, and r²SCAN shows that the coarser mesh displaces its structure, that is corrected in the same way.", "caveats": ["The real crystal is a cubic spinel that is mostly inverse, with Mg and Fe mixed on the octahedral sites. This is an ordered model of the wholly inverse one, in Imma, whose a and b axes lie at 45° to the cube's."]}, "values": {"volume_Å3_per_atom": 10.29, "density_g_per_cm3": 4.61, "formation_energy_eV_per_atom": -2.355, "band_gap_eV": 4.2, "least_direct_gap_eV": 4.61, "magnetic_order": "ferrimagnetic", "net_spin_moment_μB_per_formula_unit": 0.0, "largest_atomic_spin_moment_μB": 4.07}, "structure": {"cell": {"a": 5.89, "b": 5.884, "c": 8.314}, "sites": [["Mg", "4a", 0, 0, 0], ["Fe", "4c", 0.25, 0.25, 0.25], ["Fe", "4e", 0, 0.25, 0.6194], ["O", "8h", 0, 0.0138, 0.2484], ["O", "8i", 0.2413, 0.25, 0.0117]], "relaxed_in": "r²SCAN0", "starting_structure": "a guess, made by putting its elements into the structure of NiFe2O4 from the Materials Project", "before_relaxation": {"space_group": "Imma", "cell": {"a": 5.936, "b": 5.939, "c": 8.341}, "sites": [["Mg", "4a", 0, 0, 0], ["Fe", "4c", 0.25, 0.25, 0.25], ["Fe", "4e", 0, 0.25, 0.6225], ["O", "8h", 0, 0.0135, 0.2477], ["O", "8i", 0.2404, 0.25, 0.0084]]}}, "notes_on_the_results": {"notes": ["Relaxed MgFe₂O₄: space group Imma, 14 atoms in the primitive cell, 10.29 Å³ per atom, 4.61 g/cm³", "Neighbours: Mg has 6 O (4 at 2.05 and 2 at 2.07 Å) [MgO₆ octahedron, angles 86 to 94°]. Fe1 has 6 O (2 at 1.98 and 4 at 2.03 Å) [FeO₆ octahedron, angles 87 to 93°]. Fe2 has 4 O (2 at 1.87 and 2 at 1.90 Å) [FeO₄ tetrahedron]. O1 has 3 Fe (1 at 1.90 and 2 at 2.03 Å) and 1 Mg at 2.07 Å. O2 has 2 Fe at 1.87 and 1.98 Å and 2 Mg at 2.05 Å. The shortest Mg–Fe distance is 2.94 Å, Mg–Mg 2.94 Å and Fe–Fe 2.95 Å.", "Formation energy: −2.355 eV per atom, from hcp Mg (space group P6_3/mmc), ferromagnetic bcc Fe (space group Im-3m) and O₂ molecules.", "Magnetism: ferrimagnetic, with no net moment. Spins are parallel out to 2.95 Å, and opposed in all of the Fe1–Fe2 pairs at 3.41 Å and in all at 3.46 Å. The moments within atomic spheres, whose radii are about 0.4 of each atom's shortest bond and so grow with it, are Fe1 4.07, Fe2 −3.90, O1 0.05, O2 −0.05 μB. r²SCAN searched the magnetic orders from 13 collinear starts, and its best with opposed spins was then relaxed in r²SCAN0, as were parallel spins. In r²SCAN0 it lies 163 meV per Fe below them. In r²SCAN itself, the best order with opposed spins lies 316 meV per Fe below parallel spins.", "r²SCAN had relaxed the crystal to 10.38 Å³ per atom.", "Band gap (r²SCAN0): 4.20 eV, from the top of the valence bands at Γ in the spin of the positive moments to the bottom of the conduction bands at Γ in the other. The least direct gap within one spin is 4.61 eV, at Γ. On this structure r²SCAN's gap is 0.77 eV, and its least direct gap within one spin is 1.28 eV."]}, "run_times": {"this_calculation": ["The learned potential PET-OMat, first guess at the structure, which DFT may not use (14 atoms): 10 s on 4 vCPUs (AMD EPYC).", "r²SCAN single point, 14 runs: from 5 s (14 atoms, 72 k-points, light settings) to 19 s (28 atoms, 36 k-points, spin-polarised, light settings) on 4 vCPUs, summing to 2.5 min.", "r²SCAN single point, 9 runs (spin-polarised): from 6 s (28 atoms, 64 k-points, light settings) to 16 s (14 atoms, 384 k-points) on 16 vCPUs, summing to 1.8 min.", "r²SCAN relaxation, 2 runs (14 atoms, 5×5×5 k-mesh, spin-polarised): 11 s (7 steps) and 19 s (5 steps) on 16 vCPUs (Intel Xeon).", "r²SCAN0 single point, 3 runs (14 atoms, spin-polarised): from 18 s (48 k-points) to 37 s (4×4×4 k-mesh) on 16 vCPUs, summing to 85 s.", "PBEsol+U single point, 2 runs (14 atoms, 16 k-points, spin-polarised): 4 s each on 4 vCPUs (AMD EPYC).", "r²SCAN0 single point, 2 runs (14 atoms, 4×4×4 k-mesh, spin-polarised): 81 s to 2.0 min each on 16 vCPUs (Intel Xeon).", "r²SCAN0 relaxation, 2 runs (14 atoms, 4×4×4 k-mesh, spin-polarised): 5.0 min (5 steps) and 5.4 min (6 steps) on 16 vCPUs (Intel Xeon).", "r²SCAN single point with band energies, 2 runs (14 atoms, 300 k-points, spin-polarised): 6 s (bands at 4 k-points) and 28 s (bands at 154 k-points) on 16 vCPUs (AMD EPYC).", "Together these used 5.0 vCPU-hours."]}}